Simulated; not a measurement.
{"material": "amorphous Si₇₇Zr₂₃ oxide", "nominal_atomic_percent": {"O": 66.67, "Si": 25.67, "Zr": 7.67}, "how_its_cells_were_made": "The learned potential PET-MAD-S 1.6 cooled 6 melts of about 102 atoms (starting temperature 4000 to 4400 K) at 88 to 98 K/ps, with its pressure corrected to DFT's, to 45% of their starting temperature, and then to 300 K in a few ps. VASP, in r²SCAN+rVV10 without spin, then relaxed each glass's atoms and volume at 0 K. Springs kept the hot anions from pairing. So fast a quench leaves more disorder than a real glass has, and the composition may really crystallise or unmix.", "cell": "Number 2 of 6. One cell's values scatter about the glass's.", "atoms_in_the_cell": {"O": 68, "Si": 26, "Zr": 8}, "structure": {"method": "A learned potential's quench, last relaxed in r²SCAN+rVV10 by our DFT code.", "cubic_cell_side_angstrom": 11.466, "positions_angstrom": {"O": [[2.06, 3.77, 11.04], [8.42, 7.43, 8.34], [9.1, 5.24, 0.64], [6.02, 0.52, 3.9], [7.59, 11.27, 9.21], [10.81, 6.43, 8.16], [6.17, 3.03, 3.01], [5.01, 7.37, 0.63], [10.4, 0.64, 1.41], [9.14, 2.21, 8.45], [2.65, 3.6, 5.68], [7.51, 3.08, 10.35], [8.75, 0.53, 3.48], [10.74, 11.37, 8.8], [4.59, 4.92, 3.69], [4.23, 10.69, 10.81], [4.86, 1.18, 6.74], [8.91, 10.05, 6.48], [9.88, 7.35, 1.87], [2.11, 11.18, 2.4], [2.2, 9.86, 7.14], [6.31, 9.09, 10.27], [7.31, 1.06, 6.53], [5.44, 1.4, 9.95], [7.05, 5.18, 4.6], [2.79, 8.79, 0.52], [1.44, 2.27, 2.49], [6.39, 9.32, 2.01], [6.27, 6.42, 6.84], [3.0, 8.85, 9.38], [5.75, 3.21, 5.54], [4.82, 3.76, 10.23], [3.04, 1.36, 0.58], [9.26, 9.83, 1.91], [2.61, 2.0, 8.58], [7.85, 7.61, 5.21], [2.54, 6.11, 4.72], [4.12, 10.35, 5.35], [3.08, 6.62, 2.18], [7.29, 9.78, 4.41], [3.86, 1.66, 3.03], [1.58, 5.2, 8.94], [0.09, 5.56, 11.05], [5.89, 6.7, 9.73], [8.84, 5.57, 6.55], [9.82, 8.81, 4.2], [4.72, 7.51, 4.01], [2.09, 0.53, 5.72], [1.71, 9.65, 4.54], [5.97, 0.82, 1.45], [8.05, 11.28, 0.43], [10.46, 10.14, 11.02], [6.26, 3.08, 8.06], [1.76, 7.34, 7.5], [1.52, 10.73, 10.49], [0.77, 4.37, 3.95], [10.12, 3.3, 10.71], [2.66, 6.35, 11.08], [0.74, 5.18, 6.41], [0.31, 9.15, 2.42], [8.89, 4.85, 9.04], [6.1, 9.54, 7.18], [7.71, 7.4, 0.11], [10.54, 2.4, 3.5], [0.4, 9.03, 8.96], [7.48, 6.54, 2.46], [11.19, 4.02, 1.59], [11.31, 11.35, 3.76]], "Si": [[0.28, 3.29, 2.88], [6.17, 2.2, 6.74], [1.02, 10.35, 3.26], [2.59, 1.24, 2.09], [10.5, 4.53, 0.25], [3.71, 6.3, 3.64], [2.54, 10.43, 5.68], [10.24, 8.71, 2.63], [6.06, 2.91, 9.68], [1.7, 4.8, 5.18], [6.2, 7.63, 11.01], [7.49, 6.1, 5.85], [8.94, 3.33, 9.59], [9.26, 6.07, 8.06], [5.89, 4.11, 4.2], [1.84, 8.76, 8.24], [1.61, 5.23, 10.56], [8.61, 9.13, 5.23], [10.25, 0.88, 3.05], [0.85, 6.03, 7.77], [8.54, 6.61, 1.25], [3.37, 7.28, 0.72], [5.44, 1.58, 2.8], [9.61, 10.89, 0.67], [2.9, 9.82, 10.71], [0.06, 10.38, 9.8]], "Zr": [[3.32, 2.41, 10.41], [5.92, 10.91, 5.84], [6.5, 7.85, 8.24], [8.93, 0.27, 7.95], [6.22, 11.14, 10.73], [2.96, 1.96, 6.69], [6.49, 7.95, 3.37], [7.3, 11.03, 2.51]]}}, "density": {"method": "The volume that VASP's r²SCAN+rVV10 gave after the learned potential's quench.", "known_error": "It was 4% from the measured density (root mean square) in 45 oxide glasses and dense films.", "g_per_cm3": 2.81}, "thermal_conductivity": {"method": "Calculated by the harmonic theory of Allen and Feldman, in r²SCAN+rVV10 without spin, by our plane-wave PAW DFT code. That relaxed the cell's atoms again at its volume, to 0.003 eV/Å, and found its force constants by perturbation theory, at 500 eV and Γ. They were interpolated to 4×4×4 wavevectors, with the long-ranged forces of the Born charges. A mode's diffusivity sums its couplings to the others by the heat flux, and we gave that sum's delta function a Gaussian's standard deviation of 1.4 meV, which is four spacings of the lower half of the modes. The modes have Bose–Einstein statistics, and the structure is frozen at every temperature. Anharmonicity, the long free paths of sound waves, any electrons' heat and a film's interfaces are left out.", "known_error": "It usually reads low, and it failed its check on films. For about 55 bulk oxide glasses at room temperature, it gave a median 0.8 of the measured value, and 0.65 to 1.1 for eight in ten. About a quarter of those were measured as diffusivities, which we multiplied by our own heat capacities. For 19 oxide and nitride films the median was 0.8 too, but that range was 0.5 to 1.6, and it predicted the changes between one laboratory's films no better than assuming none. In–Zn and In–Ga–Zn oxides read 0.45 to 0.75, and no oxide of Hf or Zr could be checked. Other temperatures are nearly unchecked, and the cold values can be much lower still, as Si₃N₄'s was at 100 K.", "at_300_k_w_per_m_k": 0.755, "along_x_y_and_z_at_300_k_w_per_m_k": [0.781, 0.718, 0.766], "by_temperature_w_per_m_k": {"100 K": 0.402, "150 K": 0.54, "200 K": 0.634, "250 K": 0.703, "300 K": 0.755, "400 K": 0.829, "500 K": 0.876, "600 K": 0.907}}, "dielectric_response": {"method": "Perturbation theory in r²SCAN+rVV10 by our DFT code, on a shifted 2×2×2 mesh, with the ions' part from the harmonic modes at Γ. One soft mode can dominate that part in a cell.", "known_error": "These weren't themselves checked against measurements. In 356 oxide cells both constants were a median 2% above those of a method in VASP, whose static constant erred by about 25% against measured oxides. That one was 1.6 to 1.8 times too high for five of nine films with much La or Zr, and only 0.4 to 0.6 of the four highest measured constants, those of Nb₂O₅, SrTa₂O₆, LaLuO₃ and a bismuth borate.", "electronic_dielectric_constant": 2.53, "static_dielectric_constant": 5.46, "mean_born_charges_e": {"O": -1.78, "Si": 3.33, "Zr": 4.27}}, "run_times": ["r²SCAN+rVV10 relaxation, perturbation theory with a field and Allen–Feldman sums in our DFT code (102 atoms): 514 s on 16 vCPUs (AMD EPYC)."]}